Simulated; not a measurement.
{"formula": "SrAgAl2", "space_group": "R3m", "property": "relaxed structure and formation energy", "method": {"name": "r²SCAN", "program": "dft", "known_error": "On alloys and other crystals with few anions or none in our tests, it missed measured formation enthalpies by 0.05 eV per atom and volumes by 1.5% on average. Its competing phases and elements may have used any of our builds. Put on one zero, their energies agreed within 0.13 meV per atom in nine of ten, but about one magnetic run in fifty ended in another state."}, "notes": ["The hull is built from a list of measured and predicted phases of these elements, in the same method. Most of those were relaxed by a learned potential and then loosely by DFT, which in a few left the potential's cell as it was.", "In our tests the cohesive energies of 22 transition metals missed by 0.4 eV per atom on average, and a compound carries its elements' errors in proportion.", "The states at the Fermi level are averaged over about 0.1 eV.", "A label such as Al1 counts that element's sites, in the structure's order.", "The formation energy is relative to fcc Sr (ferromagnetic in r²SCAN, unlike the real metal; the moments lower that metal by about 8 meV per Sr atom), fcc Ag and fcc Al.", "Our list of phases has no other structure of this formula, so none was compared."], "structure": {"cell": {"a": 4.465, "c": 17.334}, "sites": [["Sr", "3a", 0, 0, 0], ["Ag", "3a", 0, 0, 0.1912], ["Al", "3a", 0, 0, 0.5246], ["Al", "3a", 0, 0, 0.7979]], "relaxed_in": "r²SCAN", "before_relaxation": {"source": "a calculated one from the Alexandria database", "space_group": "R3m", "cell": {"a": 4.481, "c": 17.457}, "sites": [["Sr", "3a", 0, 0, 0], ["Ag", "3a", 0, 0, 0.1915], ["Al", "3a", 0, 0, 0.5288], ["Al", "3a", 0, 0, 0.7958]]}}, "values": {"formation_energy_eV_per_atom": -0.239, "energy_above_hull_meV_per_atom": 61, "cohesive_energy_eV_per_atom": 3.2, "band_gap_eV": 0.0, "states_at_fermi_level_per_eV_per_atom": 0.38, "unenhanced_sommerfeld_coefficient_mJ_per_K2_per_mol_of_atoms": 0.91, "density_g_per_cm3": 4.15, "volume_Å3_per_atom": 24.94, "magnetic_order": "none", "dimensions_of_bonding": 3, "is_polar": true, "nearest_neighbours_Å": {"Ag–Al": 2.58, "Sr–Ag": 3.31}, "neighbours": {"Sr": "4 Ag (1 at 3.31 and 3 at 3.57 Å) and 7 Al (3 at 3.44, 1 at 3.50 and 3 at 3.56 Å)", "Ag": "6 Al (3 at 2.58 and 3 at 2.78 Å) and 4 Sr (1 at 3.31 and 3 at 3.57 Å)", "Al1": "3 Ag at 2.58 Å, 3 Al at 2.78 Å and 3 Sr at 3.56 Å", "Al2": "3 Ag at 2.78 Å, 3 Al at 2.78 Å and 4 Sr (3 at 3.44 and 1 at 3.50 Å)"}, "lowest_mixture_of_other_formulas": [{"formula": "SrAg2Al3", "space_group": "P6/mmm", "share_of_atoms": 0.6, "formation_energy_eV_per_atom": -0.302, "structure_is_from": "Alexandria"}, {"formula": "SrAl2", "space_group": "Imma", "share_of_atoms": 0.3, "formation_energy_eV_per_atom": -0.3, "structure_is_from": "the Materials Project"}, {"formula": "SrAg", "space_group": "Pnma", "share_of_atoms": 0.1, "formation_energy_eV_per_atom": -0.289, "structure_is_from": "the Materials Project"}], "energy_above_that_mixture_meV_per_atom": 61}, "notes_on_the_results": {"notes": ["DFT reaches this structure both by itself and after a learned potential has taken the relaxation's first steps. No distortion of lower symmetry was looked for, except any that an order of spins or orbitals brings, so the crystal may be unstable against one.", "No moments survive from a start with parallel spins. The first, coarse run had moments, which died in the relaxation."]}, "run_times": {"relaxation_and_ground_state": ["The learned potential PET-MAD, first guess at the structure, which DFT may not use (4 atoms): 9 s on 4 vCPUs (Intel Xeon).", "r²SCAN single point, 4 runs (4 atoms): from 3 s (320 k-points, light settings) to 4 s (320 k-points, spin-polarised, light settings) on 4 vCPUs (AMD EPYC), summing to 15 s.", "r²SCAN relaxation, 3 runs (4 atoms): from 13 s to 23 s (both of those: 500 k-points, spin-polarised, 6 steps) on 16 vCPUs (Intel Xeon), summing to 51 s.", "r²SCAN relaxation (4 atoms, 196 k-points, 4 steps): 5 s on 4 vCPUs (AMD EPYC).", "r²SCAN single point with band energies (4 atoms, 500 k-points, bands at 278 k-points): 7 s on 4 vCPUs (AMD EPYC).", "Together these used 16 vCPU-minutes."]}}